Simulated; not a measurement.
{"material": "amorphous SiO₂/largely crystalline HfO₂ with an oxide layer of Ho, at 3.6×10¹⁴ cations/cm²", "family": "thinner and thicker dipole layers between amorphous silica and largely crystalline hafnia", "design": {"dopant": "Ho", "codopant": null, "share": 50, "cations": 4}, "added_cations_1e14_per_cm2": {"Ho": 3.63}, "method": "Learned potentials made this structure. NEP89 quenched the two films, and PET-MAD relaxed them, and then, with every mass set to 25 u, melted the middle of the stack at 5000 K, held it at 3200 K for 4.5 ps, cooled it to 1400 K in 9 ps and then to 100 K, and relaxed it. r²SCAN in our DFT code at 500 eV (PAW, Γ point, dipole correction) then relaxed it for up to 12 steps, towards 0.12 eV/Å. Atoms tagged 0 stayed where the potentials put them, and those tagged 2 moved as one body. The undoped stacks' and crystalline oxides' values were calculated beforehand in our DFT code, with the same PAW files. A threshold shift is the vacuum step of a blank, which is the same stack with a layer of HfO₂, less this stack's. The learned potential is poor for open 4f shells, so it melted Y in place of Ho, and only the DFT relaxation tells the two apart. There Ho is trivalent, with its 4f electrons held in the core, so their levels are left out of the gap. The blank's layer has as many cations as this one. What HSE06 adds to the blank is taken from a blank with eight. No cell was tested for whether bonds still join the silica to the hafnia.", "check_against_measurements": "At this dose the method failed its check. With La, Al and Y, mean shifts from the blank were 0.165 V off, where predicting no shift gives 0.166, though the three came out in the measured order. From the stack with no layer, which wasn't the check's zero, they were 0.05 V off. The measured values were interpolated or scaled from other doses, and the other elements and quantities are unchecked at this one. No measured shift was compared for Ho.", "limits": "There is no silicon channel, gate metal or fixed charge, and the layer was put at the interface by hand. The potentials have no explicit long-range electrostatics. PET-MAD's energies favour large dipoles more than r²SCAN's do, so it probably exaggerates differences between layers. The slab's free faces can set its gap. The melt's height is fixed by an assumed volume for each oxide, which the added thickness mostly repeats.", "note": "This is one small glass. Its step scatters from glass to glass by 0.6 to 1.2 V, depending on the layer, so only the mean of many is a prediction. A state's shares are as our DFT code divides it among the atoms, and another division would give other shares.", "caution": "Some of these results are doubtful; see the notes after them.", "zero_of_the_shifts": "The blank only adds HfO₂ to HfO₂, which should shift nothing, yet its vacuum step lies 0.21 ± 0.05 V from that of the stack with no layer, for an unknown cause. So the zero of these shifts is unsure by about that much, and those from the blank were mostly more negative than the measured ones. This layer's mean shift is negative from the blank and positive from the stack with no layer, so the calculation doesn't show which way it moves a threshold.", "threshold_shift_of_all_cells_V": {"mean": -0.063, "standard_error": 0.062, "cells": 128, "mean_from_the_stack_with_no_layer": 0.15}, "r2SCAN": {"vacuum_step_hafnia_less_silica_eV": -1.839, "slab_gap_eV": 3.998, "highest_filled_state_shares": {"O": 0.95, "Si": 0.02, "Hf": 0.0, "Ho": 0.03}, "lowest_empty_state_shares": {"O": 0.41, "Si": 0.0, "Hf": 0.59, "Ho": 0.0}, "threshold_shift_V": 0.468, "largest_force_left_eV_per_angstrom": 0.082, "dopants": {"Ho": {"effective_coordination_number": 4.66, "oxygen_bond_angstrom": 2.213, "share_of_its_oxygens_on_Si": 0.58, "share_of_its_oxygens_on_Hf": 0.74}}, "Si_O_Si_bridges": 41, "oxygens_on_one_Si": 14, "O_O_bonds": 0}, "structure_from_the_learned_potentials": {"cell_angstrom": [10.5, 10.5, 28.0], "elements": "O O O O O O O O O Si O O Si Si O Si Si Si O O O O O O O Si O O O O O Si O O O O O O O O O O Si Si Si O Si O O O Si O O O Si Si O O Si Si Si O Si O Si Si O O Si O Si Si O Hf O O O O O O O Hf Hf O O O Hf Hf O Hf O O O Hf Hf O Hf O O O Hf O O O O O O Hf O O O O Hf O O Hf O Hf Hf O O O O Hf O Hf O O O O O Hf O Hf Hf O Hf Hf O Hf O Hf O O O Ho Ho O O Ho O O O Ho", "tags": "1001000100101011101011011101100011011110001100100000001011101111101100002221211212211121211222111111121212112122211111221221121112222212212221221111111111", "positions_angstrom": [[2.515, 2.482, 10.444], [7.977, 2.748, 7.03], [0.426, 9.484, 7.612], [0.215, 9.362, 14.922], [2.584, 2.646, 5.902], [4.185, 0.449, 6.363], [9.515, 9.741, 5.425], [1.584, 5.701, 9.991], [2.039, 4.202, 7.928], [7.746, 1.691, 8.225], [3.022, 6.856, 11.848], [6.371, 1.012, 7.768], [2.491, 1.076, 9.656], [0.568, 9.525, 5.986], [4.128, 5.756, 19.041], [5.274, 5.029, 9.873], [1.77, 5.862, 11.579], [9.56, 9.828, 8.4], [6.579, 10.299, 10.405], [1.297, 8.131, 5.488], [8.602, 6.027, 10.362], [3.948, 0.412, 9.947], [8.597, 4.931, 5.788], [8.527, 7.101, 12.913], [7.554, 2.089, 9.81], [3.328, 3.286, 11.585], [0.085, 3.268, 6.4], [7.333, 7.923, 16.663], [5.557, 6.216, 10.934], [8.351, 9.051, 7.644], [9.152, 0.88, 8.23], [5.559, 10.349, 7.021], [3.6, 2.536, 12.998], [8.86, 4.51, 12.572], [2.138, 6.81, 7.664], [1.22, 0.316, 10.328], [9.746, 9.208, 9.873], [7.011, 1.346, 12.482], [2.266, 4.41, 12.187], [9.245, 4.48, 8.372], [2.243, 1.184, 8.055], [7.773, 6.522, 7.739], [9.143, 5.972, 11.941], [4.627, 7.292, 11.738], [9.147, 3.828, 6.864], [1.614, 5.299, 5.605], [7.465, 0.916, 14.028], [8.038, 7.598, 5.403], [1.598, 0.23, 5.652], [6.657, 4.666, 8.999], [1.607, 3.85, 6.41], [4.051, 5.562, 8.922], [10.165, 6.702, 6.768], [6.602, 9.758, 5.882], [7.567, 0.97, 11.006], [1.216, 6.734, 6.329], [0.383, 9.384, 12.325], [2.025, 4.344, 16.84], [5.126, 9.78, 9.833], [2.69, 1.112, 6.485], [5.34, 5.77, 17.955], [0.305, 6.249, 12.089], [10.398, 10.167, 11.001], [4.627, 8.609, 10.791], [1.254, 9.65, 13.662], [8.066, 5.465, 8.92], [4.669, 3.815, 10.808], [9.145, 0.642, 11.337], [8.619, 6.443, 6.366], [5.19, 9.317, 8.253], [2.451, 5.576, 8.676], [8.099, 9.102, 6.032], [5.522, 4.031, 20.78], [4.053, 7.532, 22.167], [2.757, 2.285, 22.542], [9.845, 7.66, 16.921], [5.199, 9.281, 22.593], [5.028, 4.35, 17.252], [1.629, 5.91, 18.929], [8.052, 4.033, 20.59], [2.71, 9.038, 13.747], [6.639, 5.781, 21.071], [1.388, 2.285, 21.068], [9.393, 5.59, 18.285], [1.672, 9.249, 18.936], [6.783, 5.873, 18.724], [1.39, 9.283, 21.065], [0.561, 5.905, 17.05], [10.45, 2.281, 22.594], [5.809, 9.199, 17.151], [9.523, 0.234, 16.782], [2.758, 9.286, 22.54], [2.756, 5.788, 22.541], [4.052, 0.532, 22.17], [8.315, 3.821, 18.439], [6.848, 2.398, 18.887], [3.084, 3.879, 18.459], [1.928, 7.587, 16.837], [9.432, 2.263, 18.484], [8.889, 1.667, 14.433], [0.416, 9.288, 17.313], [2.803, 7.533, 20.583], [7.633, 9.854, 14.258], [5.197, 5.781, 22.593], [1.813, 2.322, 18.983], [8.007, 5.784, 22.547], [0.638, 3.052, 14.983], [0.182, 1.16, 15.365], [0.272, 4.034, 20.781], [6.925, 9.141, 18.956], [0.274, 7.534, 20.78], [10.451, 9.283, 22.593], [9.303, 7.533, 22.173], [3.891, 2.374, 15.63], [4.223, 2.076, 18.18], [5.822, 2.409, 16.763], [1.67, 0.436, 16.801], [2.864, 0.625, 18.467], [4.051, 4.031, 22.171], [8.053, 0.533, 20.588], [9.461, 9.296, 18.794], [8.009, 2.285, 22.548], [8.054, 7.532, 20.589], [2.619, 3.669, 14.751], [4.821, 7.116, 17.132], [6.64, 2.284, 21.073], [4.129, 9.394, 18.356], [6.683, 0.541, 17.171], [4.685, 9.546, 15.566], [2.802, 0.534, 20.584], [5.524, 0.534, 20.781], [9.305, 0.532, 22.171], [0.274, 0.533, 20.777], [1.388, 5.785, 21.067], [3.065, 7.552, 18.526], [5.199, 2.282, 22.597], [6.64, 9.283, 21.07], [8.308, 0.576, 18.459], [5.526, 7.532, 20.78], [9.302, 4.032, 22.174], [8.008, 9.286, 22.546], [8.364, 7.57, 18.398], [2.8, 4.034, 20.586], [10.45, 5.784, 22.595], [3.188, 5.458, 14.674], [4.069, 0.659, 14.223], [8.707, 8.073, 14.754], [1.553, 0.751, 13.907], [6.192, 1.59, 14.832], [9.045, 3.96, 14.564], [7.566, 3.552, 16.54], [10.05, 5.61, 15.401], [5.155, 7.548, 13.214], [3.816, 7.499, 14.838]]}, "structure_after_r2SCAN": {"cell_angstrom": [10.5, 10.5, 28.0], "elements": "O O O O O O O O O Si O O Si Si O Si Si Si O O O O O O O Si O O O O O Si O O O O O O O O O O Si Si Si O Si O O O Si O O O Si Si O O Si Si Si O Si O Si Si O O Si O Si Si O Hf O O O O O O O Hf Hf O O O Hf Hf O Hf O O O Hf Hf O Hf O O O Hf O O O O O O Hf O O O O Hf O O Hf O Hf Hf O O O O Hf O Hf O O O O O Hf O Hf Hf O Hf Hf O Hf O Hf O O O Ho Ho O O Ho O O O Ho", "tags": "1001000100101011101011011101100011011110001100100000001011101111101100002221211212211121211222111111121212112122211111221221121112222212212221221111111111", "positions_angstrom": [[2.473, 2.527, 10.387], [7.977, 2.748, 7.03], [0.426, 9.484, 7.612], [0.154, 9.51, 14.816], [2.584, 2.646, 5.902], [4.185, 0.449, 6.363], [9.515, 9.741, 5.425], [1.577, 5.699, 9.984], [2.039, 4.202, 7.928], [7.746, 1.691, 8.225], [3.016, 6.888, 11.829], [6.371, 1.012, 7.768], [2.465, 1.091, 9.649], [0.568, 9.525, 5.986], [4.038, 5.964, 18.844], [5.28, 5.041, 9.859], [1.748, 5.919, 11.559], [9.56, 9.828, 8.4], [6.55, 10.329, 10.383], [1.297, 8.131, 5.488], [8.614, 6.113, 10.306], [3.918, 0.426, 9.963], [8.597, 4.931, 5.788], [8.484, 7.211, 12.814], [7.546, 2.13, 9.786], [3.291, 3.333, 11.51], [0.085, 3.268, 6.4], [7.273, 8.087, 16.473], [5.555, 6.216, 10.933], [8.351, 9.051, 7.644], [9.152, 0.88, 8.23], [5.559, 10.349, 7.021], [3.576, 2.6, 12.912], [8.814, 4.606, 12.471], [2.138, 6.81, 7.664], [1.181, 0.356, 10.319], [9.724, 9.203, 9.865], [6.94, 1.454, 12.394], [2.23, 4.451, 12.171], [9.245, 4.48, 8.372], [2.243, 1.184, 8.055], [7.773, 6.522, 7.739], [9.126, 6.071, 11.88], [4.629, 7.308, 11.709], [9.147, 3.828, 6.864], [1.614, 5.299, 5.605], [7.374, 1.062, 13.939], [8.038, 7.598, 5.403], [1.598, 0.23, 5.652], [6.657, 4.666, 8.999], [1.607, 3.85, 6.41], [4.051, 5.562, 8.922], [10.165, 6.702, 6.768], [6.602, 9.758, 5.882], [7.533, 1.006, 10.966], [1.216, 6.734, 6.329], [0.33, 9.372, 12.264], [1.935, 4.546, 16.641], [5.104, 9.798, 9.821], [2.69, 1.112, 6.485], [5.247, 5.964, 17.758], [0.291, 6.329, 12.062], [10.355, 10.194, 10.965], [4.61, 8.61, 10.756], [1.196, 9.763, 13.56], [8.066, 5.465, 8.92], [4.65, 3.832, 10.775], [9.101, 0.659, 11.316], [8.619, 6.443, 6.366], [5.19, 9.317, 8.253], [2.451, 5.576, 8.676], [8.099, 9.102, 6.032], [5.433, 4.245, 20.559], [3.963, 7.745, 21.946], [2.667, 2.498, 22.321], [9.781, 7.849, 16.738], [5.11, 9.495, 22.372], [4.937, 4.545, 17.06], [1.538, 6.132, 18.72], [7.962, 4.246, 20.369], [2.664, 9.189, 13.663], [6.549, 5.995, 20.85], [1.299, 2.498, 20.846], [9.31, 5.79, 18.092], [1.603, 9.456, 18.723], [6.688, 6.07, 18.524], [1.3, 9.497, 20.844], [0.494, 6.109, 16.86], [10.361, 2.495, 22.373], [5.768, 9.39, 16.955], [9.477, 0.461, 16.612], [2.668, 9.5, 22.319], [2.666, 6.001, 22.32], [3.963, 0.745, 21.949], [8.223, 4.035, 18.234], [6.759, 2.619, 18.674], [3.0, 4.074, 18.246], [1.871, 7.775, 16.622], [9.35, 2.49, 18.297], [8.786, 1.846, 14.317], [0.344, 9.492, 17.108], [2.713, 7.747, 20.362], [7.594, 10.007, 14.188], [5.108, 5.994, 22.372], [1.733, 2.523, 18.756], [7.917, 5.998, 22.325], [0.552, 3.231, 14.808], [0.11, 1.351, 15.162], [0.183, 4.247, 20.56], [6.855, 9.333, 18.754], [0.184, 7.747, 20.559], [10.361, 9.497, 22.372], [9.214, 7.746, 21.952], [3.773, 2.543, 15.503], [4.156, 2.273, 18.013], [5.74, 2.606, 16.593], [1.63, 0.621, 16.574], [2.797, 0.827, 18.251], [3.962, 4.244, 21.95], [7.963, 0.746, 20.367], [9.39, 9.498, 18.594], [7.919, 2.498, 22.326], [7.964, 7.745, 20.367], [2.549, 3.851, 14.567], [4.753, 7.312, 16.936], [6.55, 2.497, 20.852], [4.063, 9.599, 18.137], [6.624, 0.736, 17.0], [4.638, 9.7, 15.391], [2.713, 0.747, 20.363], [5.435, 0.747, 20.56], [9.216, 0.745, 21.95], [0.184, 0.746, 20.556], [1.298, 5.998, 20.846], [2.997, 7.767, 18.313], [5.11, 2.496, 22.376], [6.551, 9.496, 20.849], [8.252, 0.781, 18.255], [5.437, 7.746, 20.558], [9.213, 4.246, 21.953], [7.918, 9.499, 22.324], [8.3, 7.763, 18.202], [2.71, 4.247, 20.365], [10.36, 5.997, 22.374], [3.188, 5.606, 14.552], [3.931, 0.812, 14.154], [8.664, 8.217, 14.622], [1.448, 0.882, 13.699], [6.076, 1.73, 14.704], [8.946, 4.12, 14.457], [7.476, 3.768, 16.337], [9.975, 5.786, 15.222], [5.154, 7.58, 13.182], [3.76, 7.655, 14.73]]}, "notes_on_the_results": {"known_limit": "Where our DFT code holds a lanthanide's 4f shell in the core, it uses pslibrary's PAW files with an added f projector. That projector was set by agreement with VASP, so a repeat in VASP isn't wholly independent. "}, "run_times": ["melt and quench of 2 cells with the learned potential PET-MAD, 64 runs (154 atoms): 1,901 to 5,498 s each on 4 vCPUs (AMD EPYC, Intel Xeon).", "r²SCAN relaxation in our DFT code, 128 runs (154 atoms): 103 to 530 s each on 16 vCPUs (AMD EPYC, Intel Xeon).", "HSE06 single point in our DFT code, 4 runs (154 atoms): 610 to 1,066 s each on 16 vCPUs (AMD EPYC, Intel Xeon)."]}